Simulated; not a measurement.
{"formula": "LaNb7O12", "space_group": "P2_1/c", "property": "point defect", "of": {"defect": "Nb vacancy", "site": ["Nb", "4e", 0.1553, 0.1254, 0.6176]}, "method": {"name": "r²SCAN supercell at one k-point, searched from several starting structures in PBEsol, corrected for its size, and set against HSE06's band edges", "program": "VASP 6.6.1, with our DFT code for the band edges and the permittivity, and pydefect 0.10.1 for the correction", "known_error": "This sort of defect wasn't checked systematically, but donors' levels deeper than 0.1 eV were 0.4 eV from measured ones on average, and anion vacancies' 0.6 eV; formation energies were 0.5 eV off for Schottky and Frenkel pairs, nearly all in halides, and a like calculation of neutral oxygen vacancies was 0.8 eV off."}, "notes": ["Two or more of the vacancy's holes can bond the anions around it in many ways, and the search began from few of those. In our tests on cations' vacancies a wider one lowered some states by over 1 eV, and changed the stable charges of 25 of 38, mostly by adding a positive one low in the gap. So at the charges that hold that many holes the energy may be too high, and a stable charge or a level may be missing or wrong. Whether a charge more positive than 0 is stable isn't known, since that turns on an energy that this method can't give.", "O₂ is taken as no richer than at 1000 K and 1 bar, and all else is at 0 K."], "caution": "Some of these results are doubtful; see the notes after them.", "structure": {"cell": {"a": 10.797, "b": 9.226, "c": 10.341, "beta": 104.35}, "sites": [["La", "4e", 0.3335, 0.017, 0.0508], ["Nb", "4e", -0.0001, 0.1146, 0.8398], ["Nb", "4e", 0.1489, 0.6273, 0.9613], ["Nb", "4e", 0.1553, 0.1254, 0.6176], ["Nb", "4e", 0.2799, 0.1159, 0.4075], ["Nb", "4e", 0.2824, 0.6235, 0.2324], ["Nb", "4e", 0.4118, 0.6343, 0.0319], ["Nb", "4e", 0.419, 0.1192, 0.6846], ["O", "2a", 0, 0, 0], ["O", "2c", 0, 0, 0.5], ["O", "4e", 0.0043, 0.2323, 0.6839], ["O", "4e", 0.1363, 0.741, 0.621], ["O", "4e", 0.1388, 0.5056, 0.7839], ["O", "4e", 0.1508, 0.0089, 0.7937], ["O", "4e", 0.1508, 0.236, 0.9541], ["O", "4e", 0.2809, 0.7291, 0.4208], ["O", "4e", 0.2912, 0.2313, 0.2206], ["O", "4e", 0.4139, 0.7304, 0.6873], ["O", "4e", 0.4238, 0.2491, 0.0186], ["O", "4e", 0.4292, 0.502, 0.3562], ["O", "4e", 0.4309, 0.5007, 0.8621]], "relaxed_in": "r²SCAN", "starting_structure": "a calculated one from the Materials Project"}, "values": {"host_band_gap_eV": 1.21, "stable_charges": null, "transition_levels": [{"charges": "0/-1", "above_valence_band_eV": null, "below_conduction_band_eV": null}, {"charges": "-1/-2", "above_valence_band_eV": 0.84, "below_conduction_band_eV": 0.37}, {"charges": "-2/-3", "above_valence_band_eV": 1.02, "below_conduction_band_eV": 0.18}], "formation_energy_with_fermi_level_at_valence_band_top_eV": {"0": null, "-1": 3.14, "-2": 3.98, "-3": 5.0}, "formation_energy_with_fermi_level_in_mid_gap_eV": 2.53, "growth_for_these_energies": {"favours_the_defect": "most", "chemical_potentials_from_elements_at_0_K_eV": {"Nb": -0.88}, "in_equilibrium_with": ["solid LaNb₃O₆ from our own calculations", "solid NbO₂ from the Materials Project"]}, "opposite_growth": {"chemical_potentials_from_elements_at_0_K_eV": {"Nb": -0.3}, "in_equilibrium_with": ["solid LaNb₃O₆ from our own calculations", "solid NbO from the Materials Project"], "adds_to_formation_energy_eV": 0.57}, "unpaired_electrons": {"-1": 2, "-2": 1, "-3": 0}, "capture_of_a_carrier": {"charge_before": -2, "captures": "hole", "zero_phonon_line_eV": 0.84, "relaxation_energy_eV": 0.26, "mean_phonon_energy_meV": 52, "huang_rhys_factor": 4.9, "classical_barrier_to_nonradiative_capture_eV": 0.33, "emission_peak_if_radiative_eV": 0.58, "emission_width_at_300_K_eV": 0.31}}, "ground_state": {"method": "r²SCAN", "program": "our DFT code", "energy_above_hull_meV_per_atom": 0, "magnetic_order": "none"}, "notes_on_the_results": {"notes": ["Charges from +3 to −3 were calculated, in a supercell of 80 atoms whose images lie 9.2 Å apart. There, at one mean-value k-point, away from Γ, VASP relaxed 21 defect structures with PBEsol, and then, with r²SCAN, the best at each charge that the defect held. A relaxation stops, often at its first step in the second functional, once it is predicted to gain under 4 meV more in the first or 8 meV in the second, and that gain is counted. One that runs out of steps may have up to 50 meV left. The size correction (after Kumagai and Oba) uses a static permittivity of 24 to 39 by axis. Of three sites it is on the one that is lowest at a charge of +1, by 0.65 and 2.48 eV in PBEsol. Its other charges were started only there, and on another site its levels may differ. Of the seven sites that Nb has, only three were calculated.", "Aligned by the mean electrostatic potential, HSE06's valence-band top lies 0.33 eV below r²SCAN's, and its conduction-band bottom 0.26 eV above r²SCAN's, whose gap is 0.61 eV with the supercell's settings. Unless it is said below, a deep level stays put while those edges move, so its depth changes by that edge's shift.", "The level (0/−1) isn't given: a further hole may well be held like the one before it, but this method can't show how deeply. Whatever that state's energy, the charges +1 and −1 cross 0.52 eV above the valence-band top and 0.69 eV below the conduction-band bottom, so the acceptor level is at least that deep.", "At a charge of +1, its 5 nearest O (at first 2.06 to 2.16 Å away) move about 0.05 Å outwards. At a charge of −1, with two unpaired electrons and 78% of the atoms' spin on four Nb, its 5 nearest O (at first 2.06 to 2.16 Å away) move by up to 0.2 Å outwards. At a charge of −2, with one unpaired electron and 71% of the atoms' spin on two Nb, its 5 nearest O (at first 2.06 to 2.16 Å away) move by up to 0.3 Å outwards. At a charge of −3, its 5 nearest O (at first 2.06 to 2.16 Å away) move by up to 0.3 Å outwards.", "At a charge of −2 the defect can capture a hole from the valence-band top, which frees 0.84 eV. The atoms then move, by 1.1 amu^½ Å in mass-weighted distance, and give 0.26 eV to phonons, so the emission peaks at 0.58 eV. Of that relaxation, 0.10 eV is the correction for the cell's size, mostly for the ions' polarisation beyond it. The motion and its forces are only those within the cell. By the forces that set off that motion, the phonons' mean energy is 52 meV, and so the Huang–Rhys factor is 4.9. That makes the band 0.27 eV wide at half its height in the cold, and 0.31 eV at 300 K. The two states' parabolas cross 0.33 eV up, which is the classical barrier to capture without light. Any error in HSE06's gap passes into these energies. Stiff modes rule the phonons' mean energy, so the Huang–Rhys factor is a lower bound. In our tests in GaN, this method's emission peaks were 0.15 to 0.9 eV too low.", "That near the conduction-band bottom, and at so high a charge, (−2/−3) may not lie in the gap at all, given the error of the correction for the cell's size. Not every starting structure settled in the search for a distortion that traps a hole at a charge of −3, so a lower state at a charge of −2 may have been missed.", "These further numbers aren't settled. A state at a charge of 0 isn't counted, since a carrier might trap itself more deeply. If it is counted, then by r²SCAN's own states, at +1, 0, −1, −2 and −3, (+1/0) lies 0.50 eV above the valence-band top, and (0/−1) lies 0.53 eV above the valence-band top.", "These numbers aren't settled, and are only for information. The charges that came out stable are +1, −1, −2 and −3. With the Fermi level at the valence-band top, the formation energy came out at 2.10 eV at a charge of +1 and 3.12 eV or less at 0. A bound isn't a run's energy, but that of the next charge with a weakly bound carrier added. Counted from the valence-band top, the runs put the level (+1/−1) at 0.52 eV.", "The level (−2/−3) lies inside r²SCAN's own conduction band, and would leave the gap if it moved with that edge to HSE06's. The charge −2 is stable by only 0.09 eV, which is within this method's error, so it may not be stable at all. Each charge's spin was chosen in PBEsol, at a k-point that splits degenerate levels, so a higher one may be the true one.", "The remaining notes are on the crystal's structure and ground state.", "At its size, the gap in r²SCAN is typically 20 to 40% too narrow, by our tests, and can be under half the real one."]}, "run_times": {"this_property": ["Our DFT code, r²SCAN single point (80 atoms, 12 k-points): 94 s on 4 vCPUs (Intel Xeon Platinum 8488C).", "Our DFT code, HSE06 single point (80 atoms, 6 k-points): 5.6 min on 32 vCPUs (AMD EPYC).", "Our DFT code, r²SCAN single point with band energies (80 atoms, 24 k-points, bands at 4 k-points): 76 s on 4 vCPUs (Intel Xeon 6975P-C).", "Our DFT code, r²SCAN DFPT Γ-point phonons, permittivity and Born charges with their ground state (80 atoms, 36 k-points, further k-points of its own for the field's response): 46 s on one H100 GPU.", "pydefect, finite-size charge corrections, 25 runs: 2 to 4 s each on 4 vCPUs, summing to 63 s.", "Its runs, timed or not, include those on the perfect crystal, and any on an element, but not those behind its hull of competing phases."]}}